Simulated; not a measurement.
{"material": "amorphous Si₃₅Ba₃₃Al₃₂ oxynitride with 24% N", "nominal_atomic_percent": {"Al": 13.63, "Ba": 14.05, "N": 13.78, "O": 43.63, "Si": 14.9}, "how_its_cells_were_made": "The learned potential PET-MAD-S 1.6 cooled 6 melts of about 101 atoms (starting temperature 3900 to 4400 K) at 87 to 96 K/ps, with its pressure corrected to DFT's, to 45% of their starting temperature, and then to 300 K in a few ps. VASP, in r²SCAN+rVV10 without spin, then relaxed each glass's atoms and volume at 0 K. Springs kept the hot anions from pairing. So fast a quench leaves more disorder than a real glass has, and the composition may really crystallise or unmix.", "cell": "Number 2 of 6. One cell's values scatter about the glass's.", "atoms_in_the_cell": {"Al": 14, "Ba": 14, "N": 14, "O": 44, "Si": 15}, "structure": {"method": "A learned potential's quench, last relaxed in r²SCAN+rVV10 by our DFT code.", "cubic_cell_side_angstrom": 11.52, "positions_angstrom": {"Al": [[7.95, 10.49, 7.12], [0.98, 1.78, 3.0], [5.35, 0.59, 0.85], [6.6, 1.52, 7.4], [4.1, 11.08, 7.62], [11.5, 7.91, 8.93], [3.04, 1.62, 1.41], [6.08, 3.49, 1.79], [6.13, 10.43, 10.0], [4.59, 6.19, 5.04], [8.36, 3.81, 8.59], [1.67, 4.61, 1.82], [6.36, 7.8, 0.57], [7.95, 0.83, 10.0]], "Ba": [[8.98, 1.38, 2.04], [1.5, 2.91, 7.38], [10.14, 8.92, 3.57], [2.97, 6.39, 10.62], [6.51, 7.23, 8.48], [3.62, 9.29, 2.66], [9.74, 5.92, 6.2], [9.98, 1.21, 5.92], [4.91, 2.77, 9.95], [9.15, 9.55, 11.35], [4.56, 1.18, 4.45], [0.23, 1.56, 10.83], [2.21, 8.3, 6.02], [9.51, 4.97, 1.74]], "N": [[1.58, 2.79, 1.51], [6.05, 5.11, 5.04], [9.59, 10.28, 6.41], [5.88, 5.23, 2.36], [4.39, 10.32, 6.0], [1.54, 10.75, 10.02], [4.86, 2.16, 1.71], [2.33, 0.39, 2.67], [0.37, 8.19, 10.72], [3.66, 0.52, 11.49], [0.5, 9.4, 7.88], [7.66, 2.16, 8.78], [0.33, 10.31, 1.08], [6.56, 0.3, 11.09]], "O": [[8.38, 5.79, 3.78], [5.66, 11.0, 2.26], [7.15, 3.74, 0.35], [7.38, 3.39, 3.12], [3.83, 6.94, 8.29], [10.24, 7.45, 1.28], [3.3, 5.17, 1.48], [11.32, 4.09, 5.78], [10.82, 2.94, 3.38], [0.91, 5.0, 3.41], [3.17, 4.33, 8.58], [5.35, 5.33, 10.65], [7.17, 8.82, 1.74], [7.85, 4.33, 6.95], [7.59, 10.72, 8.93], [0.43, 6.23, 8.56], [0.03, 0.71, 8.19], [6.22, 9.37, 4.15], [1.51, 2.57, 4.55], [5.45, 4.97, 7.61], [9.87, 8.08, 8.19], [7.45, 0.46, 6.34], [5.89, 2.71, 6.28], [10.05, 4.31, 8.49], [6.85, 9.17, 6.75], [7.73, 5.04, 9.64], [3.89, 6.71, 3.53], [8.27, 10.77, 3.01], [5.08, 0.92, 8.03], [10.48, 5.88, 10.66], [4.74, 7.37, 1.15], [11.3, 0.37, 3.19], [4.34, 10.32, 9.4], [3.34, 5.51, 6.11], [4.99, 7.71, 5.78], [7.47, 6.48, 0.24], [9.38, 0.69, 11.02], [1.2, 9.56, 3.58], [0.86, 5.91, 0.84], [2.4, 11.48, 7.61], [6.34, 8.79, 10.62], [11.07, 8.05, 5.79], [0.68, 3.89, 9.88], [2.81, 9.36, 0.02]], "Si": [[5.6, 9.21, 5.69], [3.84, 5.45, 7.67], [4.47, 6.07, 2.13], [3.19, 10.73, 10.58], [6.99, 4.97, 3.65], [0.37, 3.77, 4.32], [1.04, 10.96, 8.36], [11.29, 6.91, 0.2], [11.2, 5.03, 9.41], [0.97, 10.85, 2.59], [1.12, 9.62, 11.32], [6.89, 5.14, 11.02], [6.87, 10.02, 2.8], [10.55, 9.07, 6.97], [6.32, 4.24, 6.42]]}}, "density": {"method": "The volume that VASP's r²SCAN+rVV10 gave after the learned potential's quench.", "known_error": "It was 4% from the measured density (root mean square) in 45 oxide glasses and dense films.", "g_per_cm3": 3.93}, "thermal_conductivity": {"method": "Calculated by the harmonic theory of Allen and Feldman, in r²SCAN+rVV10 without spin, by our plane-wave PAW DFT code. That relaxed the cell's atoms again at its volume, to 0.003 eV/Å, and found its force constants by perturbation theory, at 500 eV and Γ. They were interpolated to 4×4×4 wavevectors, with the long-ranged forces of the Born charges. A mode's diffusivity sums its couplings to the others by the heat flux, and we gave that sum's delta function a Gaussian's standard deviation of 1.3 meV, which is four spacings of the lower half of the modes. The modes have Bose–Einstein statistics, and the structure is frozen at every temperature. Anharmonicity, the long free paths of sound waves, any electrons' heat and a film's interfaces are left out.", "known_error": "It usually reads low, and it failed its check on films. For about 55 bulk oxide glasses at room temperature, it gave a median 0.8 of the measured value, and 0.65 to 1.1 for eight in ten. About a quarter of those were measured as diffusivities, which we multiplied by our own heat capacities. For 19 oxide and nitride films the median was 0.8 too, but that range was 0.5 to 1.6, and it predicted the changes between one laboratory's films no better than assuming none. In–Zn and In–Ga–Zn oxides read 0.45 to 0.75, and no oxide of Hf or Zr could be checked. Other temperatures are nearly unchecked, and the cold values can be much lower still, as Si₃N₄'s was at 100 K.", "at_300_k_w_per_m_k": 0.616, "along_x_y_and_z_at_300_k_w_per_m_k": [0.525, 0.677, 0.648], "by_temperature_w_per_m_k": {"100 K": 0.325, "150 K": 0.438, "200 K": 0.517, "250 K": 0.574, "300 K": 0.616, "400 K": 0.672, "500 K": 0.705, "600 K": 0.726}}, "dielectric_response": {"method": "Perturbation theory in r²SCAN+rVV10 by our DFT code, on a shifted 2×2×2 mesh, with the ions' part from the harmonic modes at Γ. One soft mode can dominate that part in a cell.", "known_error": "These weren't themselves checked against measurements. In 356 oxide cells both constants were a median 2% above those of a method in VASP, whose static constant erred by about 25% against measured oxides. That one was 1.6 to 1.8 times too high for five of nine films with much La or Zr, and only 0.4 to 0.6 of the four highest measured constants, those of Nb₂O₅, SrTa₂O₆, LaLuO₃ and a bismuth borate.", "electronic_dielectric_constant": 3.09, "static_dielectric_constant": 13.1, "mean_born_charges_e": {"Al": 2.48, "Ba": 2.66, "N": -2.23, "O": -1.93, "Si": 2.96}}, "run_times": ["r²SCAN+rVV10 relaxation, perturbation theory with a field and Allen–Feldman sums in our DFT code (101 atoms): 476 s on 16 vCPUs (AMD EPYC)."]}